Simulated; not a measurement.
{"formula": "BiGaF6", "space_group": "R-3", "property": "elastic stiffness", "method": {"name": "r²SCAN, from the stresses under strains of about 1% with the atoms relaxed, at 0 K", "program": "dft", "known_error": "In our tests of r²SCAN on semiconductors and insulators without moments, the bulk modulus was typically 6% from the measured one (167 crystals), and the shear modulus 4%, mostly too high (57)."}, "notes": ["The constants are the independent ones, in Voigt's notation, with x along a and y in the plane of a and b.", "The first three moduli are a polycrystal's, as Hill's means of Reuss's and Voigt's bounds, and they give the sound speeds and the Debye temperature. The hydrostatic bulk modulus is a single crystal's, in the limit of zero pressure. The minimum conductivity is Cahill's estimate of what vibrations alone would carry in the same solid fully disordered, at high temperature, and isn't the crystal's.", "An elastically stable crystal can still have unstable vibrations.", "The values leave out spin–orbit coupling.", "The remaining notes are on the crystal's structure and ground state.", "Without spin–orbit coupling, the gap in r²SCAN of a compound of Pb, Bi or Po can be far wider than the real one, as it is in PbTe and Bi₂Te₃.", "With spin–orbit coupling a gap in r²SCAN is usually too narrow, so it needn't be nearer the real one than the gap without."], "caution": "Some of these results are doubtful; see the notes after them.", "structure": {"cell": {"a": 5.265, "c": 14.529}, "sites": [["Bi", "3a", 0, 0, 0], ["Ga", "3b", 0, 0, 0.5], ["F", "18f", 0.0048, 0.2946, 0.5758]], "relaxed_in": "r²SCAN", "starting_structure": "a calculated one from the Alexandria database"}, "values": {"bulk_modulus_GPa": 20.1, "shear_modulus_GPa": 20.7, "young_modulus_GPa": 46.2, "poisson_ratio": 0.12, "elastically_stable": true, "elastic_constants_GPa": {"C11": 41.1, "C12": -7.3, "C13": 19.2, "C33": 65.4, "C44": 39.5, "C14": -18.0, "C15": -13.8}, "density_g_per_cm3": 5.61, "hydrostatic_bulk_modulus_GPa": 16.8, "bulk_modulus_bounds_GPa": [16.8, 23.3], "shear_modulus_bounds_GPa": [13.0, 28.4], "universal_anisotropy_index": 6.3, "bulk_over_shear_modulus": 0.97, "young_moduli_along_x_y_z_GPa": [22.4, 22.4, 43.6], "linear_compressibilities_along_x_y_z_per_TPa": [31.4, 31.4, -3.12], "longitudinal_sound_speed_km_per_s": 2.92, "transverse_sound_speed_km_per_s": 1.92, "mean_sound_speed_km_per_s": 2.1, "debye_temperature_K": 257, "minimum_lattice_thermal_conductivity_W_per_m_K": 0.63}, "ground_state": {"method": "r²SCAN", "program": "dft", "energy_above_hull_meV_per_atom": 40, "magnetic_order": "none"}, "notes_on_the_results": {"notes": ["The crystal is so anisotropic that its polycrystal's moduli are only a rough guide."]}, "run_times": {"this_property": ["r²SCAN relaxation in a fixed cell for the elastic constants, 4 runs (8 atoms, 196 k-points, 4 steps): 12 to 24 s each on 16 vCPUs, summing to 62 s.", "r²SCAN relaxation in a fixed cell for the elastic constants (8 atoms, 196 k-points, 1 step): 10 s on 4 vCPUs (AMD EPYC).", "Together these used 17 vCPU-minutes."]}}